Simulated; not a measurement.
{"formula": "CoAsS", "space_group": "Pmn2_1", "property": "electronic permittivity and Born charges", "method": {"name": "HSE06 perturbation theory, with the ions held, on the structure from r²SCAN", "program": "dft", "known_error": "In our tests of HSE06 on 19 crystals without moments, the electronic permittivity was typically 2% from the measured one, and at worst 35% too low."}, "notes": ["The indices and the reflectance, at normal incidence, hold well below the gap and above the vibrations, and the polarisability is by Clausius and Mossotti's relation. A single permittivity is a mean over directions, and the single index and the reflectance follow from the mean electronic permittivity. The principal indices are listed lowest first, and the birefringence is their spread.", "Tensors have x along a and y in the plane of a and b, and a Born tensor is that of the atom at its site's listed position, with a row for each direction of the field.", "The structure's stability wasn't tested in HSE06."], "caution": "Some of these results are doubtful; see the notes after them.", "structure": {"cell": {"a": 3.467, "b": 4.585, "c": 5.546}, "sites": [["Co", "2a", 0, 0.2388, 0], ["As", "2a", 0, 0.4585, 0.3758], ["S", "2a", 0, 0.0512, 0.6258]], "relaxed_in": "r²SCAN", "starting_structure": "a measured one from the Crystallography Open Database"}, "values": {"electronic_permittivity": 14.4, "refractive_index": 3.79, "principal_refractive_indices": [3.764, 3.785, 3.821], "birefringence": 0.057, "reflectance_below_the_gap": 0.339, "electronic_polarisability_Å3_per_formula_unit": 8.59, "electronic_permittivity_tensor": [[14.2, 0, 0], [0, 14.6, 0], [0, 0, 14.3]], "born_charges_e": [{"site": "Co", "mean": -2.05, "tensor": [[-1.56, 0, 0], [0, -2.17, -0.33], [0, -0.2, -2.42]]}, {"site": "As", "mean": 2.41, "tensor": [[2.04, 0, 0], [0, 2.61, -0.91], [0, -0.45, 2.58]]}, {"site": "S", "mean": -0.36, "tensor": [[-0.48, 0, 0], [0, -0.44, -0.11], [0, -0.7, -0.16]]}]}, "ground_state": {"method": "r²SCAN", "program": "dft", "energy_above_hull_meV_per_atom": 0, "magnetic_order": "none"}, "notes_on_the_results": {"notes": ["Where the gap without exact exchange is narrow or closed, as it is here, HSE06's electronic permittivity can be far off.", "The remaining notes are on the crystal's structure and ground state.", "The crystal's relaxation began in space group P2_1 with 6 atoms in the primitive cell, and ended within 0.03 Å of the higher symmetry of space group Pmn2_1.", "In r²SCAN, a gap as narrow as this crystal's is often half the real one, or less."]}, "run_times": {"this_property": ["HSE06 single point (6 atoms, 90 k-points): 11 s on 16 vCPUs (AMD EPYC).", "HSE06 DFPT permittivity and Born charges with their ground state (6 atoms, 90 k-points, 360-point k-mesh for the field's response in a reduced basis, 36-point k-mesh for the exact exchange in that response): 19 min on 16 vCPUs (AMD EPYC).", "Together these used 5.1 vCPU-hours."]}}